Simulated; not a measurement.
{"formula": "MgPdPtZn", "space_group": "F-43m", "property": "relaxed structure and formation energy", "method": {"name": "r²SCAN", "program": "our DFT code", "known_error": "On alloys and other crystals with few anions or none in our tests, it missed measured formation enthalpies by 0.05 eV per atom and volumes by 1.5% on average. Its competing phases and elements may have used any of our builds. Put on one zero, their energies agreed within 0.13 meV per atom in nine of ten, but about one magnetic run in fifty ended in another state."}, "notes": ["A learned potential took the relaxation's first steps, and DFT finished it. No distortion of lower symmetry was looked for, except any that an order of spins or orbitals brings, so the crystal may be unstable against one.", "The values with spin–orbit coupling rest on a further run, with no atom moved. All the others leave it out. In our tests on six compounds, our DFT code and VASP differed by 0.01 eV per atom on average in the coupling's effect on the formation energy.", "The hull is built from a list of measured and predicted phases of these elements, in the same method. Most of those were relaxed by a learned potential and then loosely by DFT, which in a few left the potential's cell as it was.", "In our tests the cohesive energies of 22 transition metals missed by 0.4 eV per atom on average, and a compound carries its elements' errors in proportion.", "The states at the Fermi level are averaged over about 0.1 eV.", "Our list of phases has no other structure of this formula, so none was compared."], "caution": "Some of these results are doubtful; see the notes after them.", "structure": {"cell": {"a": 6.169}, "sites": [["Mg", "4a", 0, 0, 0], ["Pd", "4c", 0.25, 0.25, 0.25], ["Pt", "4d", 0.75, 0.75, 0.75], ["Zn", "4b", 0.5, 0.5, 0.5]], "relaxed_in": "r²SCAN", "before_relaxation": {"source": "a calculated one from the Alexandria database", "space_group": "F-43m", "cell": {"a": 6.234}, "sites": [["Mg", "4a", 0, 0, 0], ["Pd", "4c", 0.25, 0.25, 0.25], ["Pt", "4d", 0.75, 0.75, 0.75], ["Zn", "4b", 0.5, 0.5, 0.5]]}}, "values": {"formation_energy_eV_per_atom": -0.72, "energy_above_hull_meV_per_atom": 34, "cohesive_energy_eV_per_atom": 3.96, "band_gap_eV": 0.0, "states_at_fermi_level_per_eV_per_atom": 0.34, "unenhanced_sommerfeld_coefficient_mJ_per_K2_per_mol_of_atoms": 0.8, "density_g_per_cm3": 11.07, "volume_Å3_per_atom": 14.68, "magnetic_order": "none", "formation_energy_with_spin_orbit_eV_per_atom": -0.698, "band_gap_with_spin_orbit_eV": 0.0, "states_at_fermi_level_with_spin_orbit_per_eV_per_atom": 0.35, "dimensions_of_bonding": 3, "is_polar": false, "nearest_neighbours_Å": {"Mg–Pd": 2.67, "Mg–Pt": 2.67, "Pd–Zn": 2.67}, "neighbours": {"Mg": "4 Pd at 2.67 Å, 4 Pt at 2.67 Å and 6 Zn at 3.08 Å", "Pd": "4 Mg at 2.67 Å, 4 Zn at 2.67 Å and 6 Pt at 3.08 Å", "Pt": "4 Mg at 2.67 Å, 4 Zn at 2.67 Å and 6 Pd at 3.08 Å", "Zn": "4 Pd at 2.67 Å, 4 Pt at 2.67 Å and 6 Mg at 3.08 Å"}, "lowest_mixture_of_other_formulas": [{"formula": "MgPt", "space_group": "P4/mmm", "share_of_atoms": 0.5, "formation_energy_eV_per_atom": -0.912, "structure_is_by_analogy": true}, {"formula": "PdZn", "space_group": "P4/mmm", "share_of_atoms": 0.5, "formation_energy_eV_per_atom": -0.596, "structure_is_from": "the Materials Project"}], "energy_above_that_mixture_meV_per_atom": 34}, "notes_on_the_results": {"notes": ["In a separate calculation of its elastic constants at 0 K, a strain lowered the structure's energy, so it came out mechanically unstable. These values are for it undistorted.", "The formation energy is relative to hcp Mg, fcc Pd (ferromagnetic in r²SCAN, unlike the real metal; the moments lower that metal by about 10 meV per Pd atom), fcc Pt and hcp Zn.", "No lower state came from starting with parallel spins."]}, "run_times": {"relaxation_and_ground_state": ["The learned potential PET-MAD, first guess at the structure, which DFT may not use (4 atoms): 13 s on 4 vCPUs (AMD EPYC).", "Our DFT code, r²SCAN single point, 4 runs (4 atoms): from 8 s (6×6×6 k-mesh, spin-polarised) to 12 s (8×8×8 k-mesh, spin-polarised, light settings) on 4 vCPUs (Intel Xeon), summing to 38 s.", "Our DFT code, r²SCAN relaxation, 2 runs (4 atoms, 4 steps): 9 s (9×9×9 k-mesh) and 19 s (15×15×15 k-mesh) on 4 vCPUs (Intel Xeon).", "Our DFT code, r²SCAN single point with band energies (4 atoms, 9×9×9 k-mesh, bands at 132 k-points): 10 s on 4 vCPUs (Intel Xeon).", "Our DFT code, r²SCAN single point with density of states (4 atoms, 13×13×13 k-mesh): 12 s on 4 vCPUs (Intel Xeon).", "Our DFT code, r²SCAN+SOC single point with density of states (4 atoms, 13×13×13 k-mesh): 11 s on 16 vCPUs (Intel Xeon).", "Together these used 9.7 vCPU-minutes."]}}